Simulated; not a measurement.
{"formula": "La2MnNi3Ge4", "space_group": "P-4m2", "property": "magnetic ground state among collinear orders", "method": {"name": "r²SCAN", "program": "dft", "known_error": "On metals of V to Ni other than oxides and halides in our tests, it told rightly whether a magnet has a net moment or is an antiferromagnet in 82 of 96, made strong magnets' net moments 14% too large on average, and gave moments to 13 of 22 that have no magnetic order. Its competing phases and elements may have used any of our builds. Put on one zero, their energies agreed within 0.13 meV per atom in nine of ten, but about one magnetic run in fifty ended in another state."}, "notes": ["The moments are spins alone, and a site's is that within a sphere whose radius is about 0.4 of its atom's shortest bond.", "A label such as Ni1 counts that element's sites, in the structure's order.", "Plain r²SCAN's moments in the antiferromagnetic metals that we tested were about right where the measured ones are large, but 1 to 2 μB too high where those are about 2 μB or less. Plain r²SCAN also gives moments, small or large, to many metals that have no magnetic order."], "caution": "Some of these results are doubtful; see the notes after them.", "structure": {"cell": {"a": 4.194, "c": 10.058}, "sites": [["La", "2g", 0, 0.5, 0.2574], ["Mn", "1a", 0, 0, 0], ["Ni", "1b", 0.5, 0.5, 0], ["Ni", "2g", 0, 0.5, 0.6169], ["Ge", "1c", 0.5, 0.5, 0.5], ["Ge", "1d", 0, 0, 0.5], ["Ge", "2g", 0, 0.5, 0.8615]], "relaxed_in": "r²SCAN", "starting_structure": "a calculated one from the Alexandria database"}, "values": {"magnetic_order": "antiferromagnetic", "kind_of_order_is_decided_in_this_method": true, "net_moment_μB_per_formula_unit": 0.0, "site_moments_μB": {"Mn": [3.7, -3.7], "Ni1": [0.1, -0.1], "Ni2": [0.03, -0.03], "Ge3": [0.07, -0.07]}, "list_of_orders": [{"order": "the ground state's order (spins opposed in none of the Mn–Mn pairs at 4.19 Å, none at 5.93 Å and all at 10.06 Å)", "energy_meV_per_magnetic_atom": -7.1}, {"order": "spins opposed in none of the Mn–Mn pairs at 4.19 Å, none at 5.93 Å and half at 10.06 Å", "energy_meV_per_magnetic_atom": -3.4}, {"order": "parallel spins", "energy_meV_per_magnetic_atom": 0}, {"order": "spins opposed in half of the Mn–Mn pairs at 4.19 Å, all at 5.93 Å and all at 10.06 Å", "energy_meV_per_magnetic_atom": 4.5}, {"order": "spins opposed in all of the Mn–Mn pairs at 4.19 Å, none at 5.93 Å and none at 10.06 Å", "energy_meV_per_magnetic_atom": 93}]}, "ground_state": {"method": "r²SCAN", "program": "dft", "energy_above_hull_meV_per_atom": 21}, "notes_on_the_results": {"notes": ["By their coarse meshes of k-points, the list's energies can be several meV off.", "Spins are parallel out to 9.38 Å, and opposed in all of the Mn–Mn pairs at 10.06 Å and in all at 10.90 Å. The spins form alternating (001) layers, 10.1 Å apart.", "This is the lowest state found from eight collinear starts. The list's distances and energies, per Mn, are from rougher runs with fewer k-points, on the structure relaxed from parallel spins. With the full k-points, and relaxed only where that promised a gain, this state lies 9.8 meV per Mn below parallel spins. Relaxing this order promised next to no gain, so its structure is the one to which the parallel start relaxed. The list leaves out further states, from +15.8 up."]}}